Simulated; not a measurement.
{"formula": "CrOCl", "space_group": "Pmmn", "property": "relaxed structure and ground state", "method": {"name": "vdW-DF2", "program": "VASP 6.6.1", "in_general": "The crystal is relaxed with density functional theory in VASP, a plane-wave PAW code, using vdW-DF2, a nonlocal van der Waals functional, with spin. DFT starts from a learned potential's guess (PET-MAD or PET-OMat) where that lies near the starting structure, and from the starting structure too where the guess goes far. A few collinear magnetic orders are tried wherever a moment survives, and the relaxation keeps the starting symmetry unless such an order lowers it. All this is at 0 K, for perfectly ordered crystals, without zero-point energy, spin–orbit coupling or a Hubbard U. VASP gives the energies, forces and stresses, and our own optimiser moves the atoms and the cell, with the stress corrected for the finite cutoff.", "caveats": ["This functional's exchange is a GGA's, which makes a magnetic insulator's gap far too narrow, or closes it. In our test rev-vdW-DF2 gave NiCl₂ 1.0 eV, where HSE06 gave 4.2."]}, "notes": ["This functional's exchange is a GGA's, which makes a magnetic insulator's gap far too narrow, or closes it. In our test rev-vdW-DF2 gave NiCl₂ 1.0 eV, where HSE06 gave 4.2."], "caution": "Some of these results are doubtful; see the notes after them.", "values": {"volume_Å3_per_atom": 17.0, "density_g_per_cm3": 3.37, "formation_energy_eV_per_atom": -1.904, "band_gap_eV": 1.33, "least_direct_gap_eV": 1.36, "magnetic_order": "antiferromagnetic", "net_spin_moment_μB_per_formula_unit": 0.0, "largest_atomic_spin_moment_μB": 2.4}, "structure": {"origin_choice": 2, "cell": {"a": 3.269, "b": 3.935, "c": 7.928}, "sites": [["Cr", "2a", 0.25, 0.25, 0.1098], ["O", "2b", 0.25, 0.75, 0.0531], ["Cl", "2b", 0.25, 0.75, 0.6727]], "relaxed_in": "vdW-DF2", "starting_structure": "a calculated one from the Materials Project", "before_relaxation": {"space_group": "Pmmn", "origin_choice": 2, "cell": {"a": 3.19, "b": 3.867, "c": 7.952}, "sites": [["Cr", "2a", 0.25, 0.25, 0.106], ["O", "2b", 0.25, 0.75, 0.0522], ["Cl", "2b", 0.25, 0.75, 0.6814]]}}, "notes_on_the_results": {"notes": ["Relaxed CrOCl: space group Pmmn, 6 atoms in the primitive cell, 17.00 Å³ per atom, 3.37 g/cm³", "Neighbours: Cr has 4 O (2 at 2.02 and 2 at 2.08 Å) and 2 Cl at 2.38 Å [CrO₄Cl₂ octahedron, angles 82 to 103°]. O has 4 Cr (2 at 2.02 and 2 at 2.08 Å). Cl has 2 Cr at 2.38 Å (87° apart). The shortest Cr–Cr distance is 3.09 Å.", "The strongest bonds, judged by their lengths, form layers, and the shortest contact between those is Cl–Cl at 3.75 Å.", "DFT ends in this structure both from the starting structure and from a learned potential's guess.", "Formation energy: −1.904 eV per atom, from antiferromagnetic bcc Cr (space group Im-3m), O₂ molecules and Cl₂ molecules.", "Magnetism: antiferromagnetic, with no net moment. Spins are opposed in half of the Cr–Cr pairs at 3.09 Å and in all at 3.27 Å. The spins form alternating (102) layers, 2.5 Å apart. The pairs that O bridges at over 140° are Cr–O–Cr at 3.93 Å (154°), all parallel. The moments within atomic spheres, whose radii are about 0.4 of each atom's shortest bond and so grow with it, are Cr ±2.40 μB.", "This is the lowest state found from ten collinear starts. On the structure relaxed from parallel spins, rougher runs with fewer k-points give the states these energies in meV per Cr, by the share of Cr–Cr pairs that are opposed: this order (half at 3.10 Å, none at 3.93 Å and half at 6.69 Å), −2.7; none at 3.10 Å, none at 3.93 Å and all at 6.69 Å, −0.1; parallel, 0; all at 3.10 Å, none at 3.93 Å and none at 6.69 Å, +1.4; half at 3.10 Å, all at 3.93 Å and half at 6.69 Å, +17.2. With each relaxed and with the full k-points, this state lies 4.0 meV per Cr below parallel spins. The list leaves out further states, from +1.7 up.", "By our own fit to the orders' energies, the couplings compete. So a non-collinear order, which this search leaves out, is likely to be lower.", "Band gap (vdW-DF2): 1.33 eV, indirect. The least direct gap is 1.36 eV. That is in the zone of the magnetic cell, which is twice as large as the crystal's primitive cell and folds its bands."]}, "run_times": {"this_calculation": ["VASP, vdW-DF2 single point, 15 runs: from 29 s (6 atoms, 80 k-points, light settings) to 2.5 min (12 atoms, 40 k-points, spin-polarised, light settings) on 16 vCPUs, summing to 17 min.", "VASP, vdW-DF2 single point, 2 runs (24 atoms, 32 k-points, spin-polarised, light settings): 4.0 to 4.1 min each on 32 vCPUs (AMD EPYC).", "The learned potential PET-OMat, finite-difference Hessian to precondition DFT's relaxation, 9 runs: from 8 s to 12 s (both of those: 6 atoms) on 4 vCPUs (AMD EPYC), summing to 86 s.", "VASP, vdW-DF2 relaxation, 9 runs (spin-polarised): from 2.3 min (6 atoms, 48 k-points, 4 steps) to 6.6 min (12 atoms, 108 k-points, 3 steps) on 16 vCPUs, summing to 38 min.", "VASP, vdW-DF2 single point with band energies (12 atoms, 108 k-points, bands at 157 k-points, spin-polarised): 10 min on 16 vCPUs (AMD EPYC).", "Together these used 22 vCPU-hours."]}}